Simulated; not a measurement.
{"formula": "RuP3", "space_group": "P-1", "property": "point defect", "of": {"defect": "Ge on P's site", "site": ["P", "2i", 0.3297, 0.0814, 0.3195]}, "method": {"name": "HSE06 supercell at one k-point, with the atoms held where r²SCAN left them after a search in PBEsol, and corrected for its size", "program": "VASP 6.6.1, with our DFT code for the band gap and the permittivities, and pydefect 0.10.1 for the correction", "known_error": "Only two deep acceptors' levels were checked, which were 0.06 and 0.13 eV deeper than measured."}, "notes": ["Charges from +1 to −1 were calculated, in a supercell of 64 atoms whose images lie 9.5 Å apart. There, at one mean-value k-point, away from Γ, VASP relaxed ten defect structures with PBEsol, and then, with r²SCAN, the best at each charge that the defect held. A relaxation stops, often at its first step in the second functional, once it is predicted to gain under 4 meV more in the first or 8 meV in the second, and that gain is counted. One that runs out of steps may have up to 50 meV left. The size correction (after Kumagai and Oba) uses a static permittivity of 20 to 21 by axis. Of three sites it is on the one that is lowest at a charge of −1, by 0.19 and 0.62 eV in PBEsol. Its other charges were started only there, and on another site its levels may differ. Of the six sites that P has, only three were calculated.", "Only the nearest neighbours are listed, so longer bonds may be left out.", "The remaining notes are on the crystal's structure and ground state.", "The gap in r²SCAN is typically 20 to 30% too narrow, by our tests."], "caution": "Some of these results are doubtful; see the notes after them.", "structure": {"cell": {"a": 5.895, "b": 5.953, "c": 8.118, "alpha": 68.66, "beta": 70.26, "gamma": 72.78}, "sites": [["Ru", "2i", 0.2232, 0.3664, 0.0437], ["Ru", "2i", 0.2726, 0.0699, 0.6278], ["P", "2i", 0.1604, 0.7815, 0.3424], ["P", "2i", 0.1774, 0.6619, 0.7658], ["P", "2i", 0.1825, 0.0519, 0.9409], ["P", "2i", 0.3068, 0.4713, 0.5521], ["P", "2i", 0.3297, 0.0814, 0.3195], ["P", "2i", 0.3476, 0.6832, 0.0855]], "relaxed_in": "r²SCAN", "starting_structure": "a calculated one from the Materials Project"}, "values": {"host_band_gap_eV": 1.93, "stable_charges": [0, -1], "transition_levels": [{"charges": "0/-1", "above_valence_band_eV": null, "below_conduction_band_eV": null}]}, "ground_state": {"method": "r²SCAN", "program": "our DFT code", "energy_above_hull_meV_per_atom": 0, "magnetic_order": "none"}, "notes_on_the_results": {"notes": ["VASP then ran HSE06 on two of the defect's structures and on the perfect cell, with the atoms held. Those are the states that were stable in r²SCAN or might become so, and the hybrid hasn't tested any other charge. The valence-band top is the perfect cell's highest level, moved by r²SCAN's step from its k-point to the true top, and the gap of 1.9 eV is HSE06's by our DFT code.", "A carrier is widely spread in the hybrid. In so small a cell its exchange with itself and the size correction then make its level too deep, so that isn't settled. In our tests such acceptors came out 0.15 to 0.35 eV deeper than measured.", "As the Fermi level rises through the gap, the defect's charge goes from 0 to −1. (0/−1) isn't settled, and came out 0.29 eV above the valence-band top and 1.64 eV below the conduction-band bottom. No positive state was found to be stable in the gap.", "Counting from the valence-band top, the study from r²SCAN's energies, in the same gap, has (0/−1) shallow, about 0.037 eV from the valence-band top by a hydrogen-like model.", "At a charge of −1, it has 1 P at 2.34 Å and 3 Ru at 2.46 to 2.49 Å, where P had 1 P at 2.21 Å and 3 Ru at 2.37 to 2.42 Å. At a charge of 0, with one unpaired electron and 75% of the atoms' spin on two Ru, it has 1 P at 2.35 Å and 3 Ru at 2.46 to 2.49 Å, where P had 1 P at 2.21 Å and 3 Ru at 2.37 to 2.42 Å.", "At a charge of 0, HSE06 leaves a force of 1.0 eV/Å, net of any in the perfect cell, on an atom, so that state might gain up to some tenths of an eV by relaxing. At a charge of 0 a carrier has a wide orbital, which in so small a cell gains up to 0.13 eV too much by exchange with itself, so it may be bound that much less."]}, "run_times": {"this_property": ["Our DFT code, r²SCAN single point (16 atoms, 48 k-points): 12 s on 4 vCPUs (AMD EPYC).", "Our DFT code, HSE06 single point with band energies (16 atoms, 75 k-points, bands at 5 k-points): 6.0 min on 16 vCPUs (AMD EPYC).", "Our DFT code, r²SCAN single point with band energies (16 atoms, 75 k-points, bands at 4 k-points): 7 s on 16 vCPUs (AMD EPYC).", "Our DFT code, r²SCAN DFPT Γ-point phonons, permittivity and Born charges with their ground state (16 atoms, 112 k-points, further k-points of its own for the field's response): 2.4 min on 16 vCPUs (AMD EPYC).", "pydefect, finite-size charge corrections, 10 runs: 2 to 3 s each on 4 vCPUs (AMD EPYC), summing to 26 s.", "Its runs, timed or not, include those on the perfect crystal, and the semilocal search for the defect's structures."]}}